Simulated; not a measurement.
{"formula": "MgTi2FeIr2Ga2", "space_group": "P-4m2", "property": "Bader charges", "method": {"name": "r²SCAN, with Bader's analysis of the density", "program": "our DFT code", "known_error": "In our tests on over 100 crystals, our DFT code's and VASP's mean charges of an element differed by 0.01 e in the median, and by about 0.3 e at most, in perchlorates, where our DFT code's match a calculation with all the electrons."}, "notes": ["Sites are numbered by element in the order of the structure's list, and are given only where an element's atoms differ by 0.05 e or more.", "A Bader charge is not an oxidation state: in a salt it's usually smaller, and in an alloy it also counts how the atoms share the space.", "Our own script averages the atoms' charges, and gives any maximum of the density on a bond between two like atoms of a non-metal or metalloid to those atoms.", "Electrons between the atoms, as in an electride, count as an atom's unless the density has a maximum there.", "The values leave out spin–orbit coupling.", "The remaining notes are on the crystal's structure and ground state.", "r²SCAN puts the magnetic metals Cr, Fe and Co too low in energy beside many of their compounds, so one that has been made can seem unstable, most of all where that element is among its competing phases.", "r²SCAN can give a metal moments that are too large, or that the real one lacks, and can choose the wrong order."], "structure": {"cell": {"a": 4.313, "c": 6.197}, "sites": [["Mg", "1a", 0, 0, 0], ["Ti", "2g", 0, 0.5, 0.2654], ["Fe", "1c", 0.5, 0.5, 0.5], ["Ir", "1b", 0.5, 0.5, 0], ["Ir", "1d", 0, 0, 0.5], ["Ga", "2g", 0, 0.5, 0.7402]], "relaxed_in": "r²SCAN", "starting_structure": "a calculated one from the Open Quantum Materials Database"}, "values": {"mean_charges_e": {"Mg": 1.57, "Ti": 1.34, "Fe": 0.03, "Ir": -2.15, "Ga": 0.0}, "charges_of_unlike_sites_e": {"Ir1": -2.26, "Ir2": -2.03}, "mean_basin_volumes_Å3": {"Mg": 5.2, "Ti": 9.9, "Fe": 12.6, "Ir": 24.6, "Ga": 14.2}}, "ground_state": {"method": "r²SCAN", "program": "our DFT code", "energy_above_hull_meV_per_atom": 62, "magnetic_order": "antiferromagnetic"}, "run_times": {"this_property": ["Our DFT code, r²SCAN single point with Bader charges (16 atoms, 392 k-points, spin-polarised): 77 s on 16 vCPUs (AMD EPYC)."]}}